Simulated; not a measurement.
{"film": "amorphous In–Zn oxide (In:Zn = 5:1)", "defect": "one added H", "method": "Plane-wave PAW DFT in VASP 6.6.1, with the potentials In_d, Ga_d_GW, Zn, O and H, at 450 eV, in a periodic amorphous cell of about 72 metal atoms, made self-consistent at the one k-point (¼, ¼, ¼). Each run begins with a rough one in PBEsol, which in a charged cell gives a BRMIX warning, as it starts from neutral atoms. Every run is a single point at a structure that r²SCAN relaxed in our DFT code, in a cell that a learned potential had quenched. A defect's structure is a minimum from a search about one site. It needn't be the lowest there, nor its charge the stable one. The cell has one defect for about 100 O, and a uniform background cancels any charge. Its O are matched to the perfect film's by the least movement, which also names any vacant site, and a distance from the defect is from the nearest of that site and its H. r²SCAN and LAK are meta-GGAs, and HSE06 is a screened hybrid. A shift is a core electron's binding energy, as XPS sees it, less its element's mean in the perfect cell. An initial-state shift has no hole, and is that of the depth of r²SCAN's 1s level, for the metals too. A shift with the hole comes from the cost in total energy of taking an electron from one atom's O 1s, In 3d, Ga 2p or Zn 2p shell and out of the cell, while the valence electrons relax, without spin, and the atoms and the other core electrons are held. That cost less the 1s level's depth is set against its mean over eight O, or two atoms of that metal, drawn at random from the perfect cell, and the difference is added to the initial-state shift. A defect's cell is aligned with the perfect one on the levels of the half of the atoms that lie furthest from the defect. The atoms described are any hydroxyl's O, the nearest metal to any H on metal and, where electrons are trapped, the nearby metal or pair of metals whose spheres gain most s electrons in r²SCAN. Beside an H, those must also match the metals that hold the electrons in our DFT code. If that leaves no O or no metal, the most changed one is added, which is that within 4 Å whose 1s level the defect moves most, up or down. In, Ga and Zn count as bonded to O within 2.65, 2.35 and 2.5 Å, and to H within 2.45, 2.2 and 2.25, and H to O within 1.3.", "film's_making": "The film is modelled by 7 cubic, periodic and stoichiometric cells of 174 atoms, with no surface and no hydrogen of their own. A learned potential cooled each from a melt, at 30 K/ps from 1,900 to 700 K, at no pressure. Most compositions were cooled more slowly, but those like this one then tend to crystallise. 1 more of this film's cells was dropped for beginning to crystallise. r²SCAN relaxed the cells to zero pressure, though a cube keeps a shear stress of about 1 GPa, and aged them: it put a vacancy (neutral, and +2) or a proton at each O, or a hydride beside each metal atom, relaxed, undid that and relaxed again, and kept any form that was over 0.04 eV lower with no O–O or metal–metal bond. A wider search can still find lower ones. A sputtered or ALD film isn't made so, and its structure may differ.", "known_errors": "An initial-state shift can have the wrong sign beside a defect: in our first 450 or so defects, r²SCAN's hole added 0.4 to 1.0 eV at a hydroxyl, and took 0.3 to 1.0 eV from a metal with trapped electrons, 0.2 ± 0.1 from a hydride's metal and 0.1 ± 0.2 from an O beside a vacancy. Beside a charged defect that was alone, with no free carriers, the shifts would be roughly 0.2 eV higher for each positive charge and lower for each negative one, which can be 100% of them, and that isn't added. The few drawn atoms leave the zero of the shifts with a hole unsure by about 0.04 eV, or 8% of a shift of 0.5 eV. In five defects' cells, a cutoff of 600 eV or four k-points moved r²SCAN's shifts by at most 0.01 eV, or 2% of their mean size. Between gases, such shifts were within about 5% of those of PySCF with all electrons, though each metal had only two or three gases. No larger cell was tried, and no second code has repeated a film.", "lab_check": "Against hydroxyls' measured O 1s shifts in eight crystalline hydroxides and oxyhydroxides, r²SCAN's were 14% (0.16 eV) off on average, mostly too small, which passes our bar of 25%. LAK's and HSE06's were 12% off. In amorphous InGaZnO₄, ZnGa₂O₄ and ZnAl₂O₄, seven separations of O 1s from a metal's line, less the same in that metal's own oxide, were 92% (0.23 eV) off in r²SCAN, which misses that bar, though the sources themselves scatter by 0.1 to 0.3 eV. The shifts of metal–metal bonds in GaSe and InSe had the right sign and were 33% too small, but are too few for a test. No shift at a vacancy or a hydride was checked.", "series": "XPS shifts: added H atoms in amorphous In–Zn oxide (In:Zn = 5:1)", "cell": {"name": "cell 7, site 101", "atoms_with_no_defect": "In60 Zn12 O102", "side_Å": 13.26, "film's_density_g/cm³": 6.63}, "charge": "+1", "hydrogen_is": "a hydroxyl", "atoms_within_4_Å_of_the_defect_or_described_below,_by_their_numbers_in_this_cell,_xyz_in_Å": "H 174: 0.00 0.00 0.00; O 101: 0.73 -0.19 -0.64; O 136: -1.46 0.75 0.92; In 22: 1.03 1.85 -1.47; O 92: -1.02 1.65 -1.85; In 7: -2.59 0.45 -0.83; In 32: 2.64 -1.07 0.12; In 37: 0.37 -1.67 -2.33; O 91: 1.13 2.69 0.43; O 161: -1.83 -1.02 -2.13; In 41: -0.76 2.64 1.39; O 165: -2.20 -2.05 0.83; In 50: -0.34 -2.80 1.40; O 116: 1.64 -2.41 1.27; O 82: 0.47 1.53 2.83; In 58: -1.88 -0.19 2.73; O 100: -0.38 -3.18 -0.94; O 157: 2.62 -1.44 -1.95; O 135: 3.43 0.75 0.66; O 148: -0.69 -1.78 3.24; In 38: 2.45 2.10 2.14; In 6: -2.43 -2.83 -1.17", "atoms": [{"line": "O 1s of atom 101", "is": "a hydroxyl's O", "neighbours_(and_how_many_O_each_metal_has)": "In at 2.23 Å (5 O), In at 2.23 Å (5 O), In at 2.27 Å (6 O); H at 0.988 Å", "from_the_defect_Å": 0.99, "in_the_perfect_film": "In at 2.10 Å (5 O), In at 2.11 Å (6 O), In at 2.15 Å (5 O)", "moved_from_there_Å": 0.17, "initial-state_shift_in_r²SCAN_eV": 1.2, "of_which_the_change_from_the_perfect_film_eV": 1.33, "shift_with_the_hole_eV": {"r²SCAN": 1.92, "LAK": 2.08, "HSE06": 1.95}}, {"line": "In 3d of atom 32", "is": "the most changed metal within 4 Å", "neighbours": "O at 2.02, 2.05, 2.11, 2.22 and 2.23 Å; nearest metal In at 3.26 Å", "from_the_defect_Å": 2.85, "in_the_perfect_film": "O at 2.04, 2.07, 2.11, 2.15 and 2.29 Å; nearest metal In at 3.30 Å", "moved_from_there_Å": 0.07, "initial-state_shift_in_r²SCAN_eV": 0.22, "of_which_the_change_from_the_perfect_film_eV": 0.29, "shift_with_the_hole_eV": {"r²SCAN": 0.29, "LAK": 0.26, "HSE06": 0.32}}], "other_atoms_within_4_Å": {"columns": "the atom (and its neighbours), its distance from the defect in Å, its initial-state shift in r²SCAN, and the change in that from the perfect film, in eV", "rows": ["O 136 (In3) 1.88 0.27 0.40", "In 22 (5 O) 2.58 0.38 0.18", "O 92 (In4) 2.68 -0.02 -0.04", "In 7 (5 O) 2.75 0.33 0.28", "In 37 (6 O) 2.88 0.70 0.27", "O 91 (In3Zn) 2.94 -0.09 -0.12", "O 161 (In4) 2.99 0.15 0.13", "In 41 (5 O) 3.08 -0.08 0.14", "O 165 (In3, was In4) 3.12 -0.25 -0.41", "In 50 (5 O) 3.15 -0.34 -0.13", "O 116 (In3) 3.18 -0.22 0.11", "O 82 (In3) 3.25 -0.37 -0.05", "In 58 (4 O) 3.32 0.05 0.08", "O 100 (In3Zn) 3.34 0.33 0.01", "O 157 (In3Zn) 3.57 0.83 0.38", "O 135 (In4) 3.57 0.18 0.04", "O 148 (In3) 3.76 -0.59 -0.15", "In 38 (6 O) 3.88 -0.37 -0.11", "In 6 (5 O) 3.91 -0.10 -0.12"]}, "initial-state_shifts_in_r²SCAN_of_the_cell's_101_O_other_than_a_hydroxyl's": {"mean_change_from_the_perfect_film_of_the_11_within_4_Å_eV": 0.03, "greatest_eV": {"here": 0.83, "at_the_same_sites_in_the_perfect_film": 0.73}, "number_over_+0.8_eV": {"here": 1, "at_the_same_sites_in_the_perfect_film": 0}}, "rough_addition_to_the_shifts_beside_the_defect_if_it_were_alone,_with_no_background_or_free_carriers,_as_a_point_charge_in_the_film's_calculated_static_permittivity_eV": 0.16, "mean_seconds_for_one_hole_on_16_vCPUs,_with_the_last_two_starting_from_r²SCAN's_orbitals": {"the start in PBEsol": 252, "r²SCAN": 512, "LAK": 722, "HSE06": 3246}, "run_times": ["r²SCAN ground state, with core levels and field gradients, in VASP, 2 runs (174 to 175 atoms): 468 to 644 s each on 16 vCPUs (Intel Xeon).", "single points with a core hole in r²SCAN, then LAK, then HSE06, in VASP, 2 runs (175 atoms): 3,643 to 5,826 s each on 16 vCPUs (AMD EPYC).", "LAK ground state, with core levels and field gradients, in VASP (175 atoms): 797 s on 16 vCPUs (AMD EPYC).", "HSE06 ground state, with core levels and field gradients, in VASP (175 atoms): 2,402 s on 16 vCPUs (AMD EPYC)."]}